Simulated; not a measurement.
{"what": "The passage of one He atom from the gas through monolayer h-BN with a single N vacancy.", "series": ["Gases through monolayer h-BN with a single N vacancy (the gas changes)", "He through openings in monolayer h-BN (the opening changes)"], "method": "Plane-wave PAW DFT in VASP 6.6.1, with Gaussian smearing of 0.01 eV, and a correction of the energy for the cell's dipole. Structures, and every value that names no other method, are from r²SCAN+rVV10 on Γ alone, at its own lattice constant. Structures, paths and vibrations are on quicker settings (450 eV, coarser grids and softer datasets), and the values under energies are single points at 500 eV. At each minimum and top the next lower total moment was tried too. So was the next higher, if the free guest and the empty sheet have that much, if moments were opposed, or if the gap for turning a spin was under 1.2 eV. Where a low-lying state had two or more unpaired electrons on separate atoms, one start with those opposed was tried as well. The values of HSE06+D3(BJ), rev-vdW-DF2, RPBE+D3(0) are single points at those structures, from r²SCAN+rVV10's lowest spin state and any of another total within 0.4 eV, and not their own minima or saddles. HSE06's coarse exchange grid moves a helium atom's energy with its place, so each of its values counts from the lone atom at that same place. D3 is added by the library dftd3, with no three-body term. The periodic cell is neutral, with one guest, and the sheet free-standing, with no substrate or field. Spin is collinear, with no spin–orbit coupling. Energies are static, with no zero-point or thermal terms, except where they say so.", "search": "The learned potential PET-MAD-S 1.6 proposed the structures. It relaxed the gas from 36 random places and turns within the sheet, each at a fixed height and within 1.9 Å of the defect's middle, and from ten above it. From 2 of the lowest of those in which the gas and the sheet stayed whole, it pulled the gas out to both sides, which gave 2 whole ways through. r²SCAN+rVV10 followed the lowest 2 unlike ones from end to end, by our own optimiser: each image was relaxed across the path, with a spring to its proposed place, and the saddles of any highest humps were then converged with no spring. A saddle's order was tested only in the gas's own vibrations. Minima were relaxed in r²SCAN+rVV10 with every atom free and the cell fixed. No way was tried on which the gas comes out in pieces or changes atoms with the sheet, and reactions weren't searched for, so a lower route or minimum may exist.", "lab_check": "This kind missed four of its five marks against measurements, in r²SCAN+rVV10, one of them only for want of two rates. The barriers out of bilayer silica's cage for Ar, Kr and Xe are 1% under, 11% over and 22% over those that we infer from release temperatures on Ru (Zhong et al., Adv. Funct. Mater. 29, 1806583), so their rise from Ar to Xe is 57% too steep. Ten wells on graphene are 19% deeper in all than values scaled from graphite's, and neon's twice as deep. Three wells' heights are within 4%. Of twelve measured limits on rates through perfect sheets, ten are met, and for two we have no rate. We found no measured barrier for a known vacancy, boundary or hole, so those are unchecked.", "known_errors": "The search can miss a lower path or minimum. Eight random cases were searched again, harder and from another seed: seven gave the same within 2 meV, and one a top 16% higher. In cells 1.8 times as large, three cases on graphene and h-BN had tops and wells within 7%. The other functionals are at the main one's lattice constant, so part of their spread is strain. In graphene and h-BN, RPBE gains about 0.8 eV for each Å by which the sheet's bonds lengthen in all, which can be most of a low barrier, and rev-vdW-DF2 a third of that. On the chalcogenides that turns the relaxations' noise into up to 0.01 eV, or all of helium's well. ", "definitions": "Energies count from the free, relaxed gas and the empty sheet, unless they say otherwise. The path runs from above the sheet to below it. A height is that of the gas's centre of mass over the sheet's middle plane, as that lies about the opening. A well is a minimum in which the gas is whole, and none of its atoms lies within 1.2 times their covalent radii's sum of one of the sheet's. A minimum that fails that test counts as bonded, but for a noble gas's. The energy that is simply called the well's is that of the lowest before the path's first hump, or where the faces are alike, of any deeper one after its last, whose mirror image would come first. One within the opening is any between the first and last humps, and can lie outside the sheet. The contacts are the shortest, and the tightest for the atoms' covalent radii, and needn't be whole shells. An element's widening is the mean move, away from the gas and within the sheet's plane, of its atom that is nearest to the gas and any up to 0.3 Å further.", "empty_sheet": {"cell": "B36N35", "lattice_constant_A": 2.498, "faces_are_alike": false, "widest_straight_channel_radius_to_the_nuclei_A": 1.39, "buckling_A": 0.51, "cell_moment_muB": {"r²SCAN+rVV10": 1.0, "HSE06+D3(BJ)": 1.0, "rev-vdW-DF2": 1.0, "RPBE+D3(0)": 1.0}, "gap_between_the_cells_levels_at_Γ_eV": {"r²SCAN+rVV10": 1.53, "HSE06+D3(BJ)": 1.85}, "about": "It was relaxed from the lowest form that an earlier search, in our DFT code, had found from starts near the plain cut. One whose atoms have hopped to other sites could be lower.", "largest_move_as_the_opening_relaxed_A": 0.36}, "free_gas": {"moment_muB": 0}, "energies": {"top_over_the_free_gas_eV": {"r²SCAN+rVV10": 3.65, "HSE06+D3(BJ)": 3.62, "rev-vdW-DF2": 3.61, "RPBE+D3(0)": 3.66}, "well_over_the_free_gas_eV": {"r²SCAN+rVV10": -0.016, "HSE06+D3(BJ)": -0.023, "rev-vdW-DF2": -0.024, "RPBE+D3(0)": -0.026}, "top_over_the_well_eV": {"r²SCAN+rVV10": 3.66, "HSE06+D3(BJ)": 3.64, "rev-vdW-DF2": 3.63, "RPBE+D3(0)": 3.68}}, "agreement": {"top_over_the_free_gas": "The 4 functionals span 0.050 eV (1% of r²SCAN+rVV10's value), and agree on the sign.", "well_over_the_free_gas": "The 4 functionals span 0.010 eV (62% of r²SCAN+rVV10's value), and agree on the sign."}, "the_gas's_vibrations_per_cm": {"about": "Harmonic, with the sheet held still, and negative where imaginary. Those under about 100 are within the noise.", "at_the_top": [572, 1143], "along_the_path": -396}, "what_zero_point_energy_would_add_to_the_top_eV": 0.106, "rates": {"about": "Passages a second through one opening, from the gas at 1 bar, by harmonic transition-state theory with no tunnelling: the prefactor times exp(−top/kT). The prefactor has the ideal gas's free energy, and its vibrations and zero-point energy, free and at the top, with the sheet held still and soft or imaginary modes taken as at least 50 cm⁻¹. It counts one saddle, however many alike there are, and assumes that the opening is empty, so it's rough, by a factor of ten or more. A method whose rate would exceed that at which the gas arrives at the channel is left out.", "at_25_C": {"the_gas's_entropy_J_per_mol_K": 126, "log10_of_arrivals_per_s": 8.7, "log10_of_the_prefactor_per_s": 5.5, "log10_of_the_rate_per_s": {"r²SCAN+rVV10": -56.2, "HSE06+D3(BJ)": -55.7, "rev-vdW-DF2": -55.5, "RPBE+D3(0)": -56.3}, "spread_in_decades": 0.8}, "at_400_C": {"the_gas's_entropy_J_per_mol_K": 143, "log10_of_arrivals_per_s": 8.5, "log10_of_the_prefactor_per_s": 6.2, "log10_of_the_rate_per_s": {"r²SCAN+rVV10": -21.2, "HSE06+D3(BJ)": -20.9, "rev-vdW-DF2": -20.9, "RPBE+D3(0)": -21.2}, "spread_in_decades": 0.4}}, "well_before_the_top": {"height_A": 2.88, "from_the_axis_A": 2.21, "closest_contacts_A": ["He to B 3.32", "He to N 3.28", "He to N 3.29", "He to B 3.52", "He to B 3.53"], "bader_charge_e": 0.0, "largest_move_of_a_sheet_atom_A": 0.01, "cell_moment_muB": {"r²SCAN+rVV10": 1.0, "HSE06+D3(BJ)": 1.0, "rev-vdW-DF2": 1.0, "RPBE+D3(0)": 1.0}, "gap_between_the_cells_levels_at_Γ_eV": {"r²SCAN+rVV10": 1.53, "HSE06+D3(BJ)": 1.85}}, "top_of_the_path": {"height_A": -0.2, "from_the_axis_A": 0.76, "closest_contacts_A": ["He to B 1.32"], "bader_charge_e": -0.1, "widening_A": {"B": 0.38}, "largest_move_of_a_sheet_atom_A": 0.92, "cell_moment_muB": {"r²SCAN+rVV10": 1.0, "HSE06+D3(BJ)": 1.0, "rev-vdW-DF2": 1.0, "RPBE+D3(0)": 1.0}, "gap_between_the_cells_levels_at_Γ_eV": {"r²SCAN+rVV10": 1.84, "HSE06+D3(BJ)": 2.41}, "energy_of_deforming_the_sheet_alone_eV": 1.07}, "path": {"about": "In r²SCAN+rVV10 on the quicker settings, with the smearing's entropy. Here energies count from the first image, in which the gas is already near the sheet, at about -0.01 eV from the free gas. The images include the saddles that were climbed. The others are only roughly relaxed, on springs, and can lie a few per cent over those. Of two humps that mirror each other only one was climbed.", "images_height_A": [3.17, 2.63, 2.09, 1.59, 1.12, 0.65, 0.15, -0.2, -0.85, -1.26, -1.79, -2.36, -2.81, -3.34], "images_eV": [0.0, 0.0, 0.08, 0.39, 1.09, 2.23, 3.37, 3.63, 3.03, 2.05, 1.01, 0.26, 0.07, 0.02], "images_cell_moment_muB": [1.0, 1.0, 1.0, 1.0, 1.0, 1.0, 1.0, 1.0, 1.0, 1.0, 1.0, 1.0, 1.0, 1.0], "saddles": [{"height_A": -0.2, "eV": 3.63}], "other_paths_tops_eV": [3.63]}, "structures": {"about": "Cartesian positions in Å, from r²SCAN+rVV10, of the guest and then of 24 of the sheet's atoms about its way.", "cell": [[14.99, 0.0, 0.0], [-7.495, 12.982, 0.0], [0.0, 0.0, 14.0]], "empty": ["B -1.09 0.70 0.12", "B -2.47 2.87 -0.01", "N -1.21 2.14 -0.03", "B 1.24 -3.60 -0.14", "B 0.00 -1.43 -0.36", "N 1.23 -2.14 -0.18", "B 1.09 0.70 0.12", "N 2.39 0.00 0.15", "B 0.00 2.91 -0.06", "N 1.21 2.14 -0.03", "B 2.47 -1.44 0.01", "N 3.73 -2.15 0.04", "B 3.68 0.71 0.13", "B 2.47 2.87 -0.01", "N 3.72 2.15 0.08", "N -2.49 -4.32 -0.08", "N -3.73 -2.15 0.04", "B -3.68 0.71 0.13", "N -2.39 0.00 0.15", "N -3.72 2.15 0.08", "B -1.24 -3.60 -0.14", "N 0.00 -4.33 -0.16", "B -2.47 -1.44 0.01", "N -1.23 -2.14 -0.18"], "well_before_the_top": ["He -0.01 -2.21 2.86", "B -1.09 0.70 0.12", "B -2.47 2.87 -0.01", "N -1.21 2.14 -0.03", "B 1.24 -3.60 -0.14", "B 0.00 -1.43 -0.36", "N 1.23 -2.14 -0.19", "B 1.09 0.70 0.12", "N 2.39 0.00 0.14", "B 0.00 2.91 -0.06", "N 1.21 2.14 -0.04", "B 2.47 -1.44 0.00", "N 3.73 -2.15 0.04", "B 3.68 0.71 0.13", "B 2.47 2.87 -0.01", "N 3.72 2.15 0.07", "N -2.49 -4.32 -0.07", "N -3.73 -2.15 0.04", "B -3.68 0.71 0.13", "N -2.39 0.00 0.14", "N -3.72 2.15 0.07", "B -1.24 -3.60 -0.14", "N 0.00 -4.33 -0.15", "B -2.47 -1.44 0.00", "N -1.23 -2.14 -0.19"], "top_of_the_path": ["He 0.00 -0.76 -0.38", "B -1.03 0.85 0.16", "B -2.49 2.92 0.28", "N -1.23 2.24 0.36", "B 1.27 -3.70 -0.48", "B 0.00 -1.80 -1.21", "N 1.28 -2.29 -0.75", "B 1.03 0.85 0.16", "N 2.28 0.01 -0.06", "B 0.00 2.99 0.41", "N 1.23 2.24 0.36", "B 2.40 -1.45 -0.33", "N 3.68 -2.14 -0.16", "B 3.62 0.71 0.04", "B 2.49 2.92 0.29", "N 3.70 2.15 0.16", "N -2.50 -4.37 -0.20", "N -3.68 -2.14 -0.16", "B -3.62 0.71 0.04", "N -2.28 0.01 -0.06", "N -3.70 2.15 0.16", "B -1.27 -3.70 -0.48", "N 0.00 -4.41 -0.46", "B -2.40 -1.45 -0.33", "N -1.28 -2.29 -0.75"]}, "run_times": ["r²SCAN+rVV10 relaxations of the perfect sheet's unit in VASP, at eight lattice constants (2 atoms): 412 s on 8 vCPUs (AMD EPYC).", "r²SCAN+rVV10 relaxation in VASP, with any trials of other spin states, 4 runs (71 to 72 atoms): 847 to 1,425 s each on 16 vCPUs (AMD EPYC).", "a search for resting places and paths, by the learned potential PET-MAD-S 1.6 (72 atoms): 747 s on 8 vCPUs (AMD EPYC).", "r²SCAN+rVV10 relaxation of one image across its path, in VASP, 30 runs (72 atoms): 419 to 2,993 s each on 16 vCPUs (AMD EPYC, Intel Xeon).", "r²SCAN+rVV10 search for a saddle in VASP, with the guest's vibrations and any trials of other spin states there, 2 runs (72 atoms): 2,687 to 5,519 s each on 16 vCPUs (AMD EPYC).", "single points in VASP, with any trials of other spin states, by r²SCAN+rVV10, rev-vdW-DF2, RPBE+D3(0), 3 runs (71 to 72 atoms): 803 to 1,615 s each on 16 vCPUs (AMD EPYC, Intel Xeon).", "single points in VASP, with any trials of other spin states, by r²SCAN+rVV10, HSE06+D3(BJ), 3 runs (71 to 72 atoms): 510 to 540 s each on 32 vCPUs (AMD EPYC).", "single points in VASP, with any trials of other spin states, by r²SCAN+rVV10, HSE06+D3(BJ), 3 runs (1 atoms): 83 to 115 s each on 8 vCPUs (AMD EPYC).", "single points in VASP, with any trials of other spin states, by r²SCAN+rVV10 (71 atoms): 577 s on 16 vCPUs (AMD EPYC).", "single points in VASP, with any trials of other spin states, by r²SCAN+rVV10, rev-vdW-DF2, RPBE+D3(0) (1 atoms): 150 s on 8 vCPUs (AMD EPYC).", "single points in VASP, with any trials of other spin states, by r²SCAN+rVV10 (1 atoms): 49 s on 8 vCPUs (AMD EPYC)."]}